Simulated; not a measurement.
{"step": "ring-C6* → chain-C6*", "abbreviations": {"ring-C6": "a ring of bare carbon atoms, C6", "chain-C6": "a chain of bare carbon atoms, C6"}, "face": "Ru(10-15)", "about": "Part of a survey of atoms and small clusters of C, B, Si and P, some with N or O, which a precursor or co-reactant might leave in the thermal atomic layer deposition of Ru on itself. The slab was cut from the crystal at rev-vdW-DF2's lattice (a = 2.711, c = 4.276 Å), and is 7.2 Å thick, with its lowest 50% of atoms held. It has narrow (0001) terraces, between steps of both close-packed sorts. In rev-vdW-DF2's tests of this slab with Cl, CO and an adatom, a finer k-mesh than the energies' moved an energy of adsorption by up to 0.01 eV (0.6%), a wider cell (where the site was the same) by 0.01 eV (0.6%), and more held layers by 0.13 eV (7.0%), where the percentages are of those energies' mean size.", "method": "Plane-wave PAW DFT in our DFT code. rev-vdW-DF2 made the structures and vibrations, from starts that learned potentials proposed, and r²SCAN+rVV10, optB88-vdW and RPBE are single points on those structures. optB88-vdW is close kin to rev-vdW-DF2, so their agreement shows little, and RPBE has no dispersion, so it binds large fragments too weakly. A star marks what is adsorbed. Each fragment is alone in its cell on a clean face, where a film that grows is crowded and rough. Energies are electronic, with no zero-point energy unless they say so. The slab is Ru80, with its lowest 40 atoms held, in a cell of 1.35 nm² by 22.5 Å, with a dipole correction. Its k-mesh is 2×2 shifted for structures and 3×3 for energies, which are extrapolated from a Gaussian smearing of 0.2 eV. Each energy had a search for lower electronic states. rev-vdW-DF2's also tested for a magnet, and the other methods have spin only where it found one. Wavenumbers are with the slab held still, so by the reduced mass the stretch of a bond to one of its atoms is too low, by up to about half where that atom is much the lighter. Reactants and products are each at their lowest found, and apart, from runs that aren't among those timed here. Atoms count as bonded within 1.22 times the sum of their covalent radii plus 0.1 Å, and hollows of different stacking aren't told apart.", "search": "The learned potential PET-MAD began 18 scans and 40 guesses with the bonds half made, and refined the lowest, which it also tried at 24 other places. Another learned potential climbed from 32 copies of the lowest tops. DFT tried 3 of the lowest paths, and a lower one may exist. Moves between sites and conformers are taken to be faster than the step. One calculator jumped between all these structures, which is the likely cause of any warning on its trajectory's energy.", "known_errors": ["Against 15 barriers of small molecules on Ru, Rh, Ir and NiAl, derived from measurements (three are those of functionals that match molecular beams, one of them RPBE), the mean absolute error was 0.41 eV (46% of the mean size) in rev-vdW-DF2, 0.50 (55%) in r²SCAN+rVV10, 0.35 (39%) in optB88-vdW and 0.16 (18%) in RPBE. On average rev-vdW-DF2 put the 7 from the gas 0.56 eV (77%) too low, the 5 splittings on the surface 0.29 eV (31%) too low and the 3 recombinations 0.28 eV (22%) too high. In rev-vdW-DF2, 29 differences between them of over 0.2 eV (0.87 on average) were 58% off, and 86% had the right sign. So rev-vdW-DF2 missed our pass mark (0.2 eV and 25%, with differences under 50% off and 85% right in sign). RPBE met it. Trends between faces are barely tested. No measured case had a halogen, a precursor or a large ligand, or was on Mo or a silicide.", "No measured case had B, Si, P, a bare cluster or a C–C scission, and the error in an energy of formation grows with each atom.", "A random 162 steps were searched again on PET-MAD alone, about three times as hard and from another seed. In rev-vdW-DF2 its top was over 0.1 eV lower (about 14% of a typical barrier) in 24, and that much higher in 11. Only 10 of the lower ones were converged saddles that lead to the products, and those were at most 0.5 eV lower.", "As a test of the program alone, VASP made r²SCAN+rVV10 single points on the same structures for 1099 steps of smaller fragments without spin. Its barriers differed from our DFT code's by a mean 0.004 eV (0.6% of their mean size), and by at most 0.03."], "outcome": "The top is a saddle that was converged on DFT's forces, with a negative curvature along its mode. DFT relaxations from its two sides gave the structures before and after it. Those could stop at 0.05 eV/Å, so either may be a shelf and no true minimum.", "top_above_the_reactants_eV": {"rev-vdW-DF2": 0.4, "r²SCAN+rVV10": 0.38, "optB88-vdW": 0.41, "RPBE": 0.4, "range": "0.03 eV, 8% of their mean size (0.03 eV without RPBE)"}, "reaction_energy_eV": {"rev-vdW-DF2": -1.55, "r²SCAN+rVV10": -1.86, "optB88-vdW": -1.5, "RPBE": -1.48, "range": "0.38 eV, 24% of their mean size (0.36 eV without RPBE)", "signs": "agree"}, "rates": {"about": "By transition-state theory, at kT/h over the highest in free energy of the top and the two sides, with no tunnelling, diffusion or count of equivalent paths. Where two fragments meet, a constant is per site, and is to be multiplied by both coverages. The adsorbate's atoms vibrate harmonically on a rigid slab, with imaginary modes and those under 50 cm⁻¹ raised to that, which understates the entropy of what is loosely bound.", "°C": [200, 300, 400], "forward": {"rev-vdW-DF2_zero_point_change_to_the_top_eV": -0.06, "rev-vdW-DF2_prefactor_over_the_top_at_300_°C_per_s": "1.6e+13", "log10_rate_constant_per_s": {"rev-vdW-DF2": [9.5, 10.2, 10.7], "r²SCAN+rVV10": [9.7, 10.3, 10.8], "optB88-vdW": [9.4, 10.1, 10.6], "RPBE": [9.5, 10.2, 10.7], "range": [0.3, 0.2, 0.2], "range_without_RPBE": [0.3, 0.2, 0.2]}}, "backward": {"rev-vdW-DF2_zero_point_change_to_the_top_eV": -0.06, "rev-vdW-DF2_prefactor_over_the_top_at_300_°C_per_s": "7.1e+12", "log10_rate_constant_per_s": {"rev-vdW-DF2": [-7.4, -3.8, -1.3], "r²SCAN+rVV10": [-10.4, -6.3, -3.5], "optB88-vdW": [-6.9, -3.4, -1.0], "RPBE": [-6.6, -3.2, -0.8], "range": [3.8, 3.1, 2.7], "range_without_RPBE": [3.5, 2.9, 2.5]}}}, "in_rev-vdW-DF2": {"apart": {"ring-C6*": "C to 3 Ru (×2); C to 2 Ru (×4)", "chain-C6*": "C to 4 Ru (×2); C to 2 Ru (×4)"}, "along_the_path": {"before": {"eV_against_the_top_on_the_structures_mesh": -0.41, "parting_C1–C6_Å": 1.47, "bonded": "C to 2 Ru (×4); C to 3 Ru (×2)"}, "top": {"eV_against_the_top_on_the_structures_mesh": 0.0, "parting_C1–C6_Å": 1.91, "bonded": "C to 3 Ru (×4); C to 2 Ru (×2)"}, "after": {"eV_against_the_top_on_the_structures_mesh": -0.84, "parting_C1–C6_Å": 2.92, "bonded": "C to 3 Ru (×4); C to 2 Ru (×2)"}}, "at_the_top": {"bonds_to_the_slab_Å": {"C1–Ru(s)": [2.1, 2.12, 2.43], "C2–Ru(s)": [2.18, 2.41, 2.42], "C3–Ru(s)": [2.13, 2.19], "C4–Ru(s)": [2.14, 2.19], "C5–Ru(s)": [2.18, 2.41, 2.42], "C6–Ru(s)": [2.1, 2.12, 2.42]}, "own_bonds_Å": {"C1–C2": 1.41, "C2–C3": 1.44, "C3–C4": 1.51, "C4–C5": 1.44, "C1–C6": 1.91, "C5–C6": 1.41}, "bader_charge_e": -1.72, "bader_charges_e": {"C1": -0.33, "C2": -0.28, "C3": -0.26, "C4": -0.26, "C5": -0.28, "C6": -0.33}, "work_function_eV": {"clean": 4.87, "with_it": 5.1}, "d_band_centre_of_the_bonded_atoms_when_clean_eV": -1.45, "largest_move_of_a_slab_atom_Å": 0.16, "wavenumbers_cm-1": "510i 199 240 281 343 377 432 456 488 530 548 570 734 816 910 937 1214 1221", "structure_Å": "C1 0.00 0.00 0.95; C2 1.25 0.57 0.66; C3 2.60 0.08 0.56; C4 2.76 -1.42 0.56; C5 1.55 -2.19 0.66; C6 0.20 -1.90 0.95; Ru(s) 0.04 1.80 -0.68; Ru(s) 0.22 -0.93 -0.92; Ru(s) -1.93 0.18 0.08; Ru(s) 2.30 0.67 -1.52; Ru(s) 4.47 0.89 -0.10; Ru(s) 2.60 -2.06 -1.52; Ru(s) 4.76 -1.81 -0.10; Ru(s) 0.63 -3.65 -0.68; Ru(s) -1.64 -2.49 0.08"}}, "run_times": ["a search for a fragment's poses with the learned potential PET-MAD (86 atoms): 352 s on 16 vCPUs (Intel Xeon).", "a search for a step's saddles with the learned potential PET-MAD (86 atoms): 423 s on 16 vCPUs (Intel Xeon).", "rev-vdW-DF2 search for a saddle and its ends in our DFT code, with the learned potential PET-MAD choosing the steps (86 atoms): 2,828 s on 16 vCPUs (Intel Xeon).", "rev-vdW-DF2 relaxation of a slab in our DFT code (80 atoms): 45 s on 16 vCPUs (AMD EPYC).", "rev-vdW-DF2 single point on a slab in our DFT code, with a search for lower electronic states, 3 runs (80 to 86 atoms): 29 to 1,445 s each on 16 vCPUs (AMD EPYC, Intel Xeon).", "r²SCAN+rVV10 single point on a slab in our DFT code, with a search for lower electronic states, 2 runs (80 to 86 atoms): 156 to 667 s each on 16 vCPUs (AMD EPYC, Intel Xeon).", "optB88-vdW single point on a slab in our DFT code, with a search for lower electronic states, 2 runs (80 to 86 atoms): 54 to 128 s each on 16 vCPUs (AMD EPYC, Intel Xeon).", "RPBE single point on a slab in our DFT code, with a search for lower electronic states, 2 runs (80 to 86 atoms): 37 to 40 s each on 16 vCPUs (AMD EPYC).", "searches for saddles and their ends with a learned potential, and not DFT (86 atoms): 14 s on one shared H100.", "rev-vdW-DF2 force constants of an adsorbate by finite differences in our DFT code (86 atoms): 757 s on 16 vCPUs (AMD EPYC)."]}